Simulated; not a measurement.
{"formula": "Eu2TiO5", "space_group": "Pnma", "property": "lattice thermal conductivity", "of": {"temperature_K": 300}, "method": {"name": "the phonons' Boltzmann equation with three-phonon, four-phonon and isotope scattering but none by spins, and wave-like tunnelling between branches, on forces from r²SCAN", "program": "The DFT code, phono3py 4.13 and FourPhonon 1.3, with our own scripts for the force constants", "known_error": "In our test of r²SCAN near 300 K on 44 crystals that are bonded in three dimensions, it lay typically 13% above single crystals' measured values and 50% above polycrystals', and one in ten was off by a factor of 2. None of those was a metal or a magnet, or held hydrogen."}, "notes": ["The conductivity is a mean over directions, for the perfect lattice as it is at 0 K, whether or not that survives to this temperature.", "The force constants were fitted to the forces in 46 randomly displaced supercells, with Born charges found by perturbation theory with PBEsol+U, on the crystal as relaxed in that, with a U of 8.8 eV on Eu.", "The forces are those of the ferromagnetic state that was calculated, at 0 K. Heat that the spins carry is left out, and so is their scattering of phonons. That scattering would lower the lattice's part, above all where the spins are disordered. In our test at 300 K, MnF₂, MnO and MnTe, and NiO and Fe₂O₃ with a U, came out at 0.7 to 1.4 times their measured conductivities, but Cr₂O₃ at 3.4 times.", "The strongest bonds set the cubic forces' share, which says little of a loosely held atom.", "The carriers' medians are weighted by the heat that each mode carries, and that of the free path needn't be the product of the other two. These medians follow whichever modes still carry the heat, so more scattering can raise them.", "The carriers' speed along a direction is only its part that way, and the figures that name no direction are of the mean.", "Branches are counted from the lowest at each wavevector.", "The phonons' mesh has 165 wavevectors, and a listed mode's share of the heat is that of all its equivalent wavevectors together. The modes nearest Γ also stand for the longer waves that the mesh misses, so their shares, and those of the lowest frequencies, depend on the mesh.", "Tunnelling between branches is in the conductivity, and is left out of the shares of the heat and of the medians.", "An element's sites are numbered in the order in which the structure lists them.", "The heat capacity and the diffusivity too are the vibrations' alone.", "Wavevectors q are in the reciprocal axes of the conventional cell.", "The remaining notes are on the crystal's structure and ground state.", "r²SCAN puts Eu's filled 4f levels too high, which narrows the gap of a compound of divalent Eu or closes it, and its volume can be 5% too small. It also binds trivalent Eu too weakly, by about 0.6 eV for each Eu atom beyond its usual error, in our test against measurement.", "Beside the open 4f shell of trivalent Ce, Eu or Yb, the gap in r²SCAN usually opens at the 4f levels, and was 4 to 8 times too narrow in our tests on five oxides.", "r²SCAN can choose the wrong magnetic order, or give one to a crystal that really has none."], "caution": "The crystal's structure or ground state is in some doubt; see the notes after the results.", "structure": {"cell": {"a": 10.603, "b": 3.778, "c": 11.25}, "sites": [["Eu", "4c", 0.1066, 0.25, 0.2197], ["Eu", "4c", 0.1355, 0.25, 0.5604], ["Ti", "4c", 0.1833, 0.25, 0.8777], ["O", "4c", 0.021, 0.25, 0.8394], ["O", "4c", 0.2267, 0.25, 0.0414], ["O", "4c", 0.2681, 0.25, 0.7295], ["O", "4c", 0.2639, 0.25, 0.3813], ["O", "4c", 0.4932, 0.25, 0.1033]], "relaxed_in": "r²SCAN", "starting_structure": "a measured one from the Crystallography Open Database"}, "values": {"conductivity_W_per_m_K": 6.1, "conductivity_by_axis_W_per_m_K": {"a": 4.8, "b": 9.4, "c": 4.0}, "isotopically_pure_conductivity_W_per_m_K": 6.1, "conductivity_in_100_nm_grains_W_per_m_K": 3.6, "conductivity_by_axis_within_one_100_nm_grain_W_per_m_K": {"a": 2.7, "b": 5.8, "c": 2.2}, "frequency_below_which_heat_is_carried_in_100_nm_grains_cm-1": {"50%": 75, "90%": 256}, "percent_of_heat_by_the_lowest_three_branches_in_100_nm_grains": 47, "lattice_thermal_diffusivity_mm2_per_s": 2.6, "isochoric_heat_capacity_MJ_per_m3_K": 2.34, "heat_carriers": {"median_free_path_nm": 62, "median_speed_km_per_s": 3.0, "median_lifetime_ps": 19, "percent_of_heat_capacity_that_carries_half_the_heat": 0.47}, "heat_carriers_along_the_best_direction": {"median_speed_km_per_s": 2.6, "median_lifetime_ps": 15, "percent_of_heat_capacity_that_carries_half_the_heat": 0.44}, "heat_carriers_along_the_worst_direction": {"median_speed_km_per_s": 2.8, "median_lifetime_ps": 26, "percent_of_heat_capacity_that_carries_half_the_heat": 0.09}, "frequency_below_which_heat_is_carried_cm-1": {"50%": 48, "90%": 159}, "percent_of_heat_by_frequency_cm-1": {"0 to 50": 51, "50 to 100": 31, "100 to 150": 8, "150 to 200": 3, "200 to 250": 2, "250 to 300": 1, "over 300": 5}, "percent_of_heat_by_branch": {"1": 19, "2": 33, "3": 15, "4": 3, "5": 3, "6": 2, "7 to 96": 25}, "modes_that_carry_the_most_heat": [{"branch": 2, "at": "q = (0, 1/11, 0)", "equivalent_wavevectors": 2, "frequency_cm-1": 30, "speed_km_per_s": 3.6, "lifetime_ps": 160, "percent_of_heat": 7.5}, {"branch": 2, "at": "q = (0, 0, 1/3)", "equivalent_wavevectors": 2, "frequency_cm-1": 35, "speed_km_per_s": 3.4, "lifetime_ps": 99, "percent_of_heat": 5.4}, {"branch": 3, "at": "q = (1/5, 0, 0)", "equivalent_wavevectors": 2, "frequency_cm-1": 35, "speed_km_per_s": 5.4, "lifetime_ps": 70, "percent_of_heat": 5.2}, {"branch": 2, "at": "q = (1/5, 0, 1/3)", "equivalent_wavevectors": 4, "frequency_cm-1": 40, "speed_km_per_s": 3.2, "lifetime_ps": 52, "percent_of_heat": 3.9}, {"branch": 2, "at": "q = (1/5, 1/11, 0)", "equivalent_wavevectors": 4, "frequency_cm-1": 35, "speed_km_per_s": 3.3, "lifetime_ps": 58, "percent_of_heat": 3.8}, {"branch": 1, "at": "q = (1/5, 1/11, 0)", "equivalent_wavevectors": 4, "frequency_cm-1": 32, "speed_km_per_s": 3.0, "lifetime_ps": 62, "percent_of_heat": 3.2}, {"branch": 3, "at": "q = (0, 1/11, 0)", "equivalent_wavevectors": 2, "frequency_cm-1": 48, "speed_km_per_s": 5.7, "lifetime_ps": 26, "percent_of_heat": 3.0}, {"branch": 3, "at": "q = (1/5, 1/11, 0)", "equivalent_wavevectors": 4, "frequency_cm-1": 59, "speed_km_per_s": 5.3, "lifetime_ps": 18, "percent_of_heat": 3.0}], "heat_capacity_weighted_anharmonic_linewidth_percent_of_frequency": 2.1, "cubic_forces_at_classical_thermal_displacements_percent_of_harmonic": 15, "four_phonon_percent_of_heat_carrying_phonons_scattering": 4, "tunnelling_percent_of_conductivity": 8}, "ground_state": {"method": "r²SCAN", "program": "dft", "energy_above_hull_meV_per_atom": 0, "magnetic_order": "ferromagnetic"}, "notes_on_the_results": {"notes": ["The conductivity would be 4% higher without four-phonon scattering, and unchanged in the relaxation-time approximation.", "Our own correction for the longest sound waves, which phono3py's mesh samples poorly, gives 17% of the conductivity.", "The grains' walls are taken to scatter every phonon. The conductivity in grains includes 0.46 W/(m K) of tunnelling, which was calculated again with the walls' scattering added to the modes' widths. The values by axis within one grain include tunnelling.", "Tunnelling isn't calculated again for the mean values without four-phonon scattering and with one isotope of each element, but is held at 0.46 W/(m K).", "By the fitted force constants, the lowest optical mode at Γ is 62 cm⁻¹, with 66% of its kinetic energy on Eu (34% on Eu1 and 32% on Eu2) and 27% on O (19% on O1); and the lowest mode of the waves that double the cell, at q = (0, 0, 1/2), is 42 cm⁻¹, moving the atoms mostly along a, with 69% of its kinetic energy on Eu (38% on Eu1 and 31% on Eu2), 19% on O and 12% on Ti. A mode can be low because its atoms are heavy, so these shares needn't show which atom is held most loosely.", "A separate calculation of its harmonic spectrum, by frozen waves, found no imaginary mode at its own wavevectors.", "The remaining notes are on the crystal's structure and ground state.", "Its Eu has a moment of about 6 μB, which marks it as trivalent, or nearly so. The real trivalent ion has no moment in its ground state, since its orbital moment, which is left out here, cancels its spin. r²SCAN also puts its one empty majority-spin 4f level at or just above the Fermi level, which closes any real gap or makes it far too narrow."]}, "run_times": {"this_property": ["Drawing of randomly displaced supercells: 2 s on 4 vCPUs (Intel Xeon).", "r²SCAN single point, 48 runs (spin-polarised): from 99 s (96 atoms, 18 k-points) to 14 min (160 atoms, 18 k-points) on 16 vCPUs, summing to 4.0 h.", "r²SCAN single point, 2 runs (160 atoms, 3×3×3 k-mesh, spin-polarised): 8.8 to 9.8 min each on 32 vCPUs (Intel Xeon).", "PBEsol+U single point, 2 runs (32 atoms, 24 k-points, spin-polarised): 43 to 48 s each on 4 vCPUs (Intel Xeon).", "PBEsol+U single point (32 atoms, 90 k-points, spin-polarised): 46 s on 16 vCPUs (Intel Xeon).", "PBEsol+U search for the lowest filling of the orbitals (32 atoms, 6 k-points, spin-polarised, light settings): 12 min on 4 vCPUs (Intel Xeon).", "PBEsol+U relaxation (32 atoms, 24 k-points, spin-polarised, 6 steps): 29 s on 16 vCPUs (AMD EPYC).", "PBEsol+U single point with band energies, 3 runs (32 atoms, 90 k-points, spin-polarised): from 24 s (bands at 11 k-points) to 39 s (bands at 10 k-points) on 16 vCPUs, summing to 99 s.", "PBEsol+U DFPT permittivity and Born charges with their ground state (32 atoms, 40 k-points, 160-point k-mesh for the field's response in a reduced basis, spin-polarised): 11 min on 16 vCPUs (AMD EPYC).", "phono3py and FourPhonon, phonon Boltzmann transport with three-phonon scattering and randomly sampled four-phonon processes, after a fit of force constants to given forces (32 atoms, 165 three-phonon q-points): 6.3 min on 16 vCPUs (Intel Xeon).", "Together these used 80 vCPU-hours."]}}